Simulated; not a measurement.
{"series": "Co adatoms on free-standing monolayers", "what_changes": "the monolayer", "about": "These values are gathered from the members' own records, and the series may have further members that aren't given here. A pair of members is compared in the methods that have both. The methods disagree on it if two put it in opposite orders, each by more than any stated margin, and it's otherwise too close to tell if one is within that margin. Signs are counted likewise. A percentage is null where the mean size is within the margin. Agreement between methods doesn't show that they're right.", "quantities": [{"quantity": "barrier for hopping, in the easiest direction, in eV", "methods_and_checks": ["Plane-wave PAW in the DFT code. Sites and paths were searched on a learned potential that was corrected to each member's first method, and were converged in every semilocal one, while any hybrid's values are single points. A barrier for hopping is the highest saddle on the lowest route that was found from the adatom's lowest site to a copy of it, less that site's energy. On flat faces, mostly of metals, r²SCAN+rVV10's barriers have a median error of 26% against 87 measurements, which misses our mark of 20%. Only 9 of them weren't on metals."], "members": [{"member": "graphene", "note": "Its own record lists a doubt.", "r²SCAN+rVV10": 0.071, "rev-vdW-DF2": 0.402, "PBEsol": 0.648}, {"member": "monolayer 1T-HfSe₂", "note": "Its own record lists a doubt.", "r²SCAN+rVV10": 0.763, "rev-vdW-DF2": 0.903, "PBEsol": 1.064, "HSE06": 0.453}, {"member": "monolayer 1T-HfS₂", "note": "Its own record lists a doubt.", "r²SCAN+rVV10": 0.85, "rev-vdW-DF2": 1.029, "PBEsol": 1.217, "HSE06": 0.452}, {"member": "monolayer 1T-PtS₂", "note": "Its own record lists a doubt.", "r²SCAN+rVV10": 0.211, "rev-vdW-DF2": 0.245, "PBEsol": 0.338}, {"member": "monolayer 1T-SnS₂", "note": "Its own record lists a doubt.", "r²SCAN+rVV10": 1.169, "rev-vdW-DF2": 1.438, "PBEsol": 1.544, "HSE06": 0.827}, {"member": "monolayer 1T-ZrS₂", "note": "Its own record lists a doubt.", "r²SCAN+rVV10": 0.872, "rev-vdW-DF2": 1.09, "PBEsol": 1.264, "HSE06": 0.524}, {"member": "monolayer MoSe₂", "note": "Its own record lists a doubt.", "r²SCAN+rVV10": 0.681, "rev-vdW-DF2": 1.129, "PBEsol": 1.425, "HSE06": 0.125}, {"member": "monolayer MoTe₂", "note": "Its own record lists a doubt, and the adatom is only metastable on the surface. A rearranged structure has an adsorption energy of -3.44 eV in r²SCAN+rVV10.", "r²SCAN+rVV10": 0.667, "rev-vdW-DF2": 1.103, "PBEsol": 1.368, "HSE06": 0.102}, {"member": "monolayer WSe₂", "note": "Its own record lists a doubt.", "r²SCAN+rVV10": 0.594, "rev-vdW-DF2": 1.075, "PBEsol": 1.4}, {"member": "monolayer WS₂", "r²SCAN+rVV10": 0.87, "rev-vdW-DF2": 0.896, "PBEsol": 0.992, "HSE06": 0.705}, {"member": "monolayer h-BN", "note": "Its own record lists a doubt.", "r²SCAN+rVV10": 0.135, "HSE06": 0.022}]}, {"quantity": "adsorption energy, in eV", "methods_and_checks": ["Plane-wave PAW in the DFT code. Sites and paths were searched on a learned potential that was corrected to each member's first method, and were converged in every semilocal one, while any hybrid's values are single points. An adsorption energy is from the clean slab and the free atom, and is negative where the atom binds. Against 26 measured adsorption energies of metal atoms, nearly all on metals, r²SCAN+rVV10's median error is 26% (0.53 eV; always guessing the measured median gives 15%), and it binds too strongly in 21. That misses our mark of 10%."], "members": [{"member": "graphene", "note": "Its own record lists a doubt.", "r²SCAN+rVV10": -0.811, "rev-vdW-DF2": -1.155, "PBEsol": -1.766}, {"member": "monolayer 1T-HfSe₂", "note": "Its own record lists a doubt.", "r²SCAN+rVV10": -3.313, "rev-vdW-DF2": -3.783, "PBEsol": -4.617, "HSE06+D3(BJ)": -2.488}, {"member": "monolayer 1T-HfS₂", "note": "Its own record lists a doubt.", "r²SCAN+rVV10": -3.544, "rev-vdW-DF2": -3.987, "PBEsol": -4.853, "HSE06+D3(BJ)": -2.586}, {"member": "monolayer 1T-PtSe₂", "note": "Its own record lists a doubt, and the adatom is only metastable on the surface. A rearranged structure has an adsorption energy of -2.95 eV in r²SCAN+rVV10.", "r²SCAN+rVV10": -2.542, "rev-vdW-DF2": -2.775, "PBEsol": -3.423, "HSE06+D3(BJ)": -1.824}, {"member": "monolayer 1T-PtS₂", "note": "Its own record lists a doubt.", "r²SCAN+rVV10": -2.412, "rev-vdW-DF2": -2.764, "PBEsol": -3.361, "HSE06+D3(BJ)": -1.431}, {"member": "monolayer 1T-SnS₂", "note": "Its own record lists a doubt.", "r²SCAN+rVV10": -3.979, "rev-vdW-DF2": -4.508, "PBEsol": -5.097, "HSE06+D3(BJ)": -2.999}, {"member": "monolayer 1T-ZrS₂", "note": "Its own record lists a doubt.", "r²SCAN+rVV10": -3.876, "rev-vdW-DF2": -4.305, "PBEsol": -5.167, "HSE06+D3(BJ)": -2.934}, {"member": "monolayer MoSe₂", "note": "Its own record lists a doubt.", "r²SCAN+rVV10": -1.994, "rev-vdW-DF2": -2.326, "PBEsol": -2.938, "HSE06+D3(BJ)": -1.209}, {"member": "monolayer MoTe₂", "note": "Its own record lists a doubt, and the adatom is only metastable on the surface. A rearranged structure has an adsorption energy of -3.44 eV in r²SCAN+rVV10.", "r²SCAN+rVV10": -2.013, "rev-vdW-DF2": -2.351, "PBEsol": -2.959, "HSE06+D3(BJ)": -1.292}, {"member": "monolayer WSe₂", "note": "Its own record lists a doubt.", "r²SCAN+rVV10": -1.706, "rev-vdW-DF2": -2.075, "PBEsol": -2.703, "HSE06+D3(BJ)": -0.873}, {"member": "monolayer WS₂", "r²SCAN+rVV10": -2.142, "rev-vdW-DF2": -2.505, "PBEsol": -3.166, "HSE06+D3(BJ)": -1.222}, {"member": "monolayer h-BN", "note": "Its own record lists a doubt.", "r²SCAN+rVV10": -0.75, "HSE06+D3(BJ)": -0.174}]}]}